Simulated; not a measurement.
{"formula": "CoIn2Sn", "space_group": "Cmcm", "property": "electric field gradients and quadrupole couplings", "method": {"name": "r²SCAN", "program": "dft", "known_error": "In our tests on 74 crystals, none a known magnet or with a U, 83 quadrupole couplings lay typically 10% from the measured ones, but small ones can be far off, and in four salts with nearly degenerate d orbitals Fe's Mössbauer splittings were mostly 1.6 to 3 times too large."}, "notes": ["The gradients are for atoms at rest. Vzz is the tensor's principal value of largest size. A coupling is the size of eQVzz/h, for the isotope's tabulated quadrupole moment Q (Stone, IAEA, INDC(NDS)-0833, 2021).", "Spin–orbit coupling is left out, which can move the gradients at and beside In and Sn. In our tests it moved some heavy elements' by next to nothing, and Bi's in Bi₂Se₃ by over half.", "The gradients are those of the magnetic state, whose order, uneven filling of the orbitals or slight distortion can give a site a gradient or an asymmetry that the structure's symmetry forbids. Where it makes a site's atoms differ, the largest is given. An NQR line leaves out the hyperfine field of that order, which would split it.", "The remaining notes are on the crystal's structure and ground state.", "r²SCAN puts the magnetic metals Cr, Fe and Co too low in energy beside many of their compounds, so one that has been made can seem unstable, most of all where that element is among its competing phases. r²SCAN puts grey tin, the reference for Sn, about 0.1 eV per atom too far below white tin, the metal (against the real difference in Mehl et al., arXiv:2010.07168). So a metal's formation energy can be about 0.1 eV too high for each Sn atom, as our fit to measured intermetallics also finds, with a wide scatter. That changes its energy above the hull only where elemental Sn is a competing phase.", "r²SCAN can give a metal moments that are too large, or that the real one lacks, and can choose the wrong order."], "caution": "Some of these results are doubtful; see the notes after them.", "values": {"sites": {"Co": {"Vzz_1e21_V_per_m2": 2.23, "asymmetry": 0.63, "isotope": "59Co", "quadrupole_coupling_size_MHz": 22.7, "highest_NQR_line_MHz": 4.66}, "In": {"Vzz_1e21_V_per_m2": 15.5, "asymmetry": 0.92, "Vzz_axis": "at 81° to its shortest bond (to Co)", "isotope": "115In", "quadrupole_coupling_size_MHz": 289, "highest_NQR_line_MHz": 44.8}, "Sn": {"Vzz_1e21_V_per_m2": 29.5, "asymmetry": 0.95}}}, "structure": {"cell": {"a": 3.137, "b": 8.956, "c": 12.473}, "sites": [["Co", "4c", 0, 0.1632, 0.25], ["In", "8f", 0, 0.3784, 0.5781], ["Sn", "4c", 0, 0.8849, 0.25]], "relaxed_in": "r²SCAN", "starting_structure": "a calculated one from the Alexandria database"}, "ground_state": {"method": "r²SCAN", "program": "dft", "energy_above_hull_meV_per_atom": 93, "magnetic_order": "ferromagnetic", "kind_of_order_is_decided_in_this_method": false}, "notes_on_the_results": {"notes": ["By Löwdin's projections, In's p orbital along the axis of Vzz holds 0.54 electrons, and the two across it 0.71 each on average. These counts move charge from anions to cations, so they compare only between sites with like neighbours, and to about 0.03 electron. In our tests an imbalance of under 0.2 electron followed the gradient poorly.", "At Co and Sn, a coarser mesh of k-points may change the gradient by up to a quarter, or by 0.04 × 10²¹ V/m² where it is small.", "Where the asymmetry is near 1, Vzz's sign and axis say little.", "The remaining notes are on the crystal's structure and ground state.", "The magnetic order is undecided, since the lowest states are too close to rank with confidence."]}, "run_times": {"this_property": ["r²SCAN single point with electric field gradients, 2 runs (8 atoms, spin-polarised): 88 s (1,200 k-points) and 2.5 min (2,352 k-points) on 16 vCPUs (Intel Xeon).", "r²SCAN single point (8 atoms, 640 k-points, spin-polarised): 41 s on 16 vCPUs (Intel Xeon).", "Together these used 75 vCPU-minutes."]}}